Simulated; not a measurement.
{"fragment": "H", "formula": "H", "covered_by": "I*, 3 in the cell, or 3.3 a nm²", "face": "CoAl(110)", "about": "Part of a network of reactions for the thermal atomic layer deposition of CoAl on itself. The slab was cut from the crystal at rev-vdW-DF2's lattice (a = 2.839 Å), and is 6.2 Å thick, with its lowest 50% of atoms held and Al and Co outermost. It's the face that NiAl and RhAl have lowest in rev-vdW-DF2, and its surface energy is 5% above that of CoAl's own lowest, (210), at the middle of the film's range of chemical potentials. In rev-vdW-DF2's tests of this slab with Cl, CO and an adatom, a finer k-mesh than the energies' moved an energy of adsorption by up to 0.02 eV (0.8%), a wider cell (where the site was the same) by 0.006 eV (0.3%), and more held layers by 0.04 eV (1.9%), where the percentages are of those energies' mean size. The clean slab has no moment in rev-vdW-DF2, but r²SCAN+rVV10 has a magnetic state that is 41 meV an atom lower, which isn't used.", "method": "Plane-wave PAW DFT in our DFT code. rev-vdW-DF2 made the structures and vibrations, from starts that learned potentials proposed, and r²SCAN+rVV10, optB88-vdW and RPBE are single points on those structures. optB88-vdW is close kin to rev-vdW-DF2, so their agreement shows little. RPBE has no dispersion, so it binds large fragments too weakly, to the slab and to each other. A star marks what is adsorbed. Energies are electronic, with no zero-point energy unless they say so. PET-MAD ran with D3 dispersion. The slab is Al32Co32, with its lowest 32 atoms held, in a cell of 0.91 nm² by 22.5 Å, with a dipole correction. Its k-mesh is 2×2 shifted for structures and 3×3 shifted for energies, which are extrapolated from a Gaussian smearing of 0.2 eV. Each energy had a search for lower electronic states. rev-vdW-DF2's also tested for a magnet, and the other methods have spin only where it found one. In a bond or a structure the slab's atoms are marked (s) and the layer's (l), and z is from the slab's highest atom under the layer alone. Atoms count as bonded within 1.22 times the sum of their covalent radii plus 0.1 Å, and hollows of different stacking aren't told apart. Wavenumbers are with the slab held still, so by the reduced mass the stretch of a bond to one of its atoms is too low, by up to about half where that atom is much the lighter. The layer is held still too, so the stretch of a heavy atom's bond to one of its light atoms can be several times too low. The layer's copies are spectators, and whatever the equation names is added to them. Every structure has that same count, which stay whole on the slab but are arranged anew, and its energy is taken against the layer alone, as its own search arranged it, which needn't be the lowest way. What is added can squeeze the spectators into the rest of a small cell, which can cost more than on a wide face at this coverage. Only a metal atom that is added, bare or in a complex, may bond to spectators, and not if one of its ligands is their like. Any other bond to one counts as another species, and so as another step. Whether such a layer would form, or last at a process's temperature, isn't tested here.", "the_layer_alone_in_rev-vdW-DF2": {"copies_by_their_bonds": {"I to 2 Al and 2 Co": 3}}, "known_errors": ["Against 9 binding energies of H, O and small molecules on Ru, Rh and Ir, derived from measurements, the mean absolute error was 0.33 eV (29% of the mean size) in rev-vdW-DF2, 0.49 (43%) in r²SCAN+rVV10, 0.33 (29%) in optB88-vdW and 0.29 (25%) in RPBE. In rev-vdW-DF2, all of them were too strong. RPBE's error is mostly that of NH₃ and two alkanes, which it binds too weakly or not at all. In rev-vdW-DF2, 7 differences between them of over 0.2 eV (0.61 on average) were 25% off, and 100% had the right sign. So rev-vdW-DF2 missed our pass mark (0.2 eV and 25%, with differences under 50% off and 85% right in sign). Trends between faces are barely tested. No measured case had a halogen, a precursor or a large ligand, or was on Mo or a compound.", "That check is of clean faces. Among spectators only two values were checked, water's binding among O on Ru and CO's barrier to burning among O on Rh (with 0.44 of a layer, against the measured 0.5), and the mean absolute error was 0.18 eV (20% of the mean size) in rev-vdW-DF2, 0.33 (37%) in r²SCAN+rVV10, 0.18 (21%) in optB88-vdW and 0.27 (30%) in RPBE. These are too few for a pass.", "A lower arrangement may exist. A fragment that is no step's reactant has seldom had such a start.", "Of 161 random states and tops on covered faces, a search twice as long from another seed found one lower by over 0.1 eV for 29 (18%), by 1.12 eV at most, and only a higher one for 25. It found one for 1 of the 2 that had none.", "In 14 random cases with no spin in the narrower cells, VASP's r²SCAN+rVV10 gave the saddles' heights over their two ends within 0.008 eV of this program's on average (1.0% of their mean size), and 0.04 eV at worst."], "search": "The learned potential PET-MAD relaxed 72 starts, and then 32 changes to the lowest. Some were set aside, as it bonded to a spectator (5 starts). Another learned potential relaxed the lowest again. DFT relaxed 5 of the proposed structures.", "reaction": "0.5 H2(g) → H*", "its_energy_eV": {"covered": {"rev-vdW-DF2": -0.83, "r²SCAN+rVV10": -0.99, "optB88-vdW": -0.77, "RPBE": -0.69, "range": "0.30 eV, 37% of their mean size (0.22 eV without RPBE)", "signs": "agree"}, "clean": {"rev-vdW-DF2": -0.74, "r²SCAN+rVV10": -0.85, "optB88-vdW": -0.68, "RPBE": -0.6}}, "rise_from_the_clean_face_eV": {"rev-vdW-DF2": -0.09, "r²SCAN+rVV10": -0.13, "optB88-vdW": -0.09, "RPBE": -0.09, "range": "0.04 eV, of values near zero (0.04 eV without RPBE)", "signs": "agree"}, "in_rev-vdW-DF2": {"bonded": "H to 2 Co", "bonded_on_the_clean_face": "H to 2 Co", "bonds_to_the_slab_Å": {"H1–Co(s)": [1.7, 1.7]}, "bader_charge_e": -0.41, "work_function_eV": {"the_layer_alone": 4.6, "with_it": 4.6}, "wavenumbers_cm-1": "367 1003 1170", "to_the_nearest_spectators_Å": ["H1–I(l) 4.87", "H1–I(l) 4.87", "H1–I(l) 5.81"], "structure_Å": "H1 0.00 0.00 0.89; Co(s) -0.95 -0.92 -0.18; Co(s) 0.55 1.21 -0.18; I(l) 1.44 -4.49 2.11; I(l) 4.71 0.14 2.11; I(l) -3.48 -4.49 2.10"}, "run_times": ["a search for a fragment's layers with the learned potential PET-MAD (74 atoms): 1,195 s on 16 vCPUs (AMD EPYC).", "anneals by molecular dynamics, and relaxations with a learned potential, and not DFT (67 atoms): 94 s on one shared H100.", "relaxations with a learned potential, and not DFT, 2 runs (67 to 68 atoms): 1 s each on one shared H100.", "rev-vdW-DF2 relaxation of a slab in our DFT code, 8 runs (67 to 68 atoms): 30 to 79 s each on 16 vCPUs (AMD EPYC, Intel Xeon).", "rev-vdW-DF2 single point on a slab in our DFT code, with a search for lower electronic states, 3 runs (67 to 68 atoms): 28 to 311 s each on 16 vCPUs (AMD EPYC, Intel Xeon).", "a search for a fragment's poses with the learned potential PET-MAD (65 atoms): 48 s on 16 vCPUs (AMD EPYC).", "a search for a fragment's poses among spectators with the learned potential PET-MAD (68 atoms): 112 s on 16 vCPUs (AMD EPYC).", "r²SCAN+rVV10 single point on a slab in our DFT code, with a search for lower electronic states, 2 runs (67 to 68 atoms): 93 to 112 s each on 16 vCPUs (AMD EPYC).", "optB88-vdW single point on a slab in our DFT code, with a search for lower electronic states, 2 runs (67 to 68 atoms): 41 to 79 s each on 16 vCPUs (AMD EPYC, Intel Xeon).", "RPBE single point on a slab in our DFT code, with a search for lower electronic states, 2 runs (67 to 68 atoms): 31 to 32 s each on 16 vCPUs (AMD EPYC, Intel Xeon).", "rev-vdW-DF2 force constants of an adsorbate by finite differences in our DFT code (68 atoms): 56 s on 16 vCPUs (AMD EPYC)."]}